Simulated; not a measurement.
{"material": "amorphous Ta₀.₈Al₀.₂O₂.₃ on SiGe₃", "family": "amorphous insulators on silicon, germanium and other cubic channels", "design": {"channel": "SiGe3", "host": "Ta", "guest": "Al", "share": 0.2, "nitrogen": 0}, "what": "one periodic stack of amorphous Ta₀.₈Al₀.₂O₂.₃ and SiGe₃(001), with two interfaces", "formula": "Al7Ta29Ge64O99Si24", "method": "A stack is periodic, with two abrupt interfaces on SiGe₃(001), and has no native oxide, interlayer, hydrogen or fixed charge. The insulator has just enough extra anions to take the electrons of the faces' cut bonds. The channel is an unstrained, ordered cell of eight atoms, and not a random alloy. The insulator was melted and quenched between the faces by the learned potential PET-MAD, with every mass set to 25 u, under restraints that keep the channel whole, its back bonds free of anions, the anions apart and the film unpolarised. Then r²SCAN relaxed it for up to about eight steps at one k-point, with the channel's inner planes held, and lined up the two sides by the potentials at their atoms. The insulator's edges are medians over 6 cells of the glass alone, which PET-MAD quenched and r²SCAN relaxed. They are from PBE0 with 1/ε∞ of exact exchange, in one snapshot of PET-MAD's zero-point and 300 K vibrations. The channel's edges are HSE06's at r²SCAN's lattice, with the valence edge raised as spin–orbit coupling raises r²SCAN's. The code is our DFT code, but for the channel's lattice and spin–orbit shift and the glass's ε∞, which are VASP's.", "check_against_measurements": {"summary": "This method failed its check, against internal photoemission from one group on 12 channels and photoemission from seven groups on silicon. Between channels, a change in the insulator's conduction edge over the channel's valence edge was 0.68 eV off (root mean square), where 0.5 was allowed and predicting no change gives 0.70. A change of insulator was 0.69 eV off for electrons, against 0.64, and 0.87 for holes, against 0.92. Without silica, both were about twice as far off as predicting no change. Against internal photoemission, the conduction edges of insulators other than silica lay 0.5 eV too low on silicon, on average, and 0.5 eV too high on germanium. Barriers for holes were 0.7 eV too high on average, and Al₂O₃'s and HfO₂'s on silicon 0.9 to 2.3 eV too high. Nine of the alloy channels weren't compared, SiGe among them. The channel's gap, which the barrier for electrons subtracts, is unchecked, as are the density, the permittivity and the bonds.", "properties": {}}, "caveats": ["The potential feels no long-range field, and it sets where the ions near the interface end up, and so the interface's dipole. Melting eight pairs again in r²SCAN moved their mean barriers by up to 0.7 eV, and the standard errors leave that out.", "A stack has a gap if r²SCAN gives it over 0.3 eV at its one k-point. The others are averaged in, and the mean is unsound if they are the majority.", "By our own rule, a cell is partly crystallised if its cations' strongest Bragg peak is over half a perfect crystal's. Glassy ones have 0.15 to 0.4 of it, and some lie between.", "The hybrid's gaps of these glasses can miss those of real films by about 2 eV either way. Silica's is 9.9 eV against a measured 8.9 (Afanas'ev and Stesmans, 2000)."], "this_stack": {"electron_barrier_ev": 1.66, "hole_barrier_ev": 3.191, "r2scan_gap_at_one_k_point_ev": 1.314}, "mean_of_all_stacks": {"electron_barrier_ev": 1.413, "hole_barrier_ev": 3.435, "percent_with_a_gap": 100.0}, "partly_crystallised": false, "strongest_bragg_peak_of_the_cations": 0.205, "mean_atom_of_the_channel_faces": {"bonds_to_insulator_anions": 2.0, "bonds_to_insulator_cations": 0.0, "bonds_along_the_face": 0.0, "share_with_under_four_bonds": 0.0}, "largest_force_left_ev_angstrom": 0.068, "quench_ps": 13.8, "structure_from_learned_potential": {"lattice_angstrom": [[11.229, 0.0, 0.0], [0.0, 11.229, 0.0], [0.0, 0.0, 31.593]], "sites_fractional": [["Ge", 0.9636, 0.9769, 0.4455], ["Ge", 0.2692, 0.2664, 0.4335], ["Ge", 0.9748, 0.4845, 0.4443], ["Ge", 0.2649, 0.767, 0.4359], ["Ge", 0.4751, 0.9806, 0.4433], ["Ge", 0.7676, 0.2587, 0.4388], ["Ge", 0.4756, 0.4686, 0.4422], ["Ge", 0.7442, 0.7714, 0.4462], ["Ge", 0.3766, 0.1205, 0.3943], ["Ge", 0.374, 0.6168, 0.3975], ["Ge", 0.8706, 0.1149, 0.3958], ["Ge", 0.8583, 0.6249, 0.402], ["Si", 0.123, 0.3848, 0.399], ["Si", 0.1171, 0.8821, 0.4003], ["Si", 0.6237, 0.3737, 0.3986], ["Si", 0.6216, 0.8813, 0.3986], ["Si", 0.2432, 0.9969, 0.3551], ["Si", 0.246, 0.4995, 0.3546], ["Si", 0.7439, 0.9969, 0.354], ["Si", 0.7451, 0.4982, 0.356], ["Ge", 0.0017, 0.2501, 0.3564], ["Ge", 0.9967, 0.7481, 0.358], ["Ge", 0.5053, 0.249, 0.3542], ["Ge", 0.5017, 0.7494, 0.3561], ["Ge", 0.1264, 0.1236, 0.311], ["Ge", 0.3736, 0.3764, 0.311], ["Ge", 0.1264, 0.6236, 0.311], ["Ge", 0.3736, 0.8764, 0.311], ["Ge", 0.6264, 0.1236, 0.311], ["Ge", 0.8736, 0.3764, 0.311], ["Ge", 0.6264, 0.6236, 0.311], ["Ge", 0.8736, 0.8764, 0.311], ["Ge", 0.0014, 0.9986, 0.2656], ["Ge", 0.2486, 0.2514, 0.2656], ["Ge", 0.0014, 0.4986, 0.2656], ["Ge", 0.2486, 0.7514, 0.2656], ["Ge", 0.5014, 0.9986, 0.2656], ["Ge", 0.7486, 0.2514, 0.2656], ["Ge", 0.5014, 0.4986, 0.2656], ["Ge", 0.7486, 0.7514, 0.2656], ["Ge", 0.3736, 0.1236, 0.2212], ["Ge", 0.3736, 0.6236, 0.2212], ["Ge", 0.8736, 0.1236, 0.2212], ["Ge", 0.8736, 0.6236, 0.2212], ["Si", 0.1264, 0.3764, 0.2211], ["Si", 0.1264, 0.8764, 0.2211], ["Si", 0.6264, 0.3764, 0.2211], ["Si", 0.6264, 0.8764, 0.2211], ["Si", 0.2486, 0.9986, 0.1777], ["Si", 0.2486, 0.4986, 0.1777], ["Si", 0.7486, 0.9986, 0.1777], ["Si", 0.7486, 0.4986, 0.1777], ["Ge", 0.0014, 0.2514, 0.1777], ["Ge", 0.0014, 0.7514, 0.1777], ["Ge", 0.5014, 0.2514, 0.1777], ["Ge", 0.5014, 0.7514, 0.1777], ["Ge", 0.1264, 0.1236, 0.1333], ["Ge", 0.3736, 0.3764, 0.1333], ["Ge", 0.1264, 0.6236, 0.1333], ["Ge", 0.3736, 0.8764, 0.1333], ["Ge", 0.6264, 0.1236, 0.1333], ["Ge", 0.8736, 0.3764, 0.1333], ["Ge", 0.6264, 0.6236, 0.1333], ["Ge", 0.8736, 0.8764, 0.1333], ["Ge", 0.002, 0.0021, 0.0847], ["Ge", 0.2455, 0.2538, 0.0877], ["Ge", 0.9973, 0.5022, 0.0889], ["Ge", 0.2548, 0.7518, 0.089], ["Ge", 0.5038, 0.9977, 0.09], ["Ge", 0.7478, 0.2538, 0.0844], ["Ge", 0.4993, 0.5033, 0.0849], ["Ge", 0.7477, 0.754, 0.0865], ["Ge", 0.3735, 0.1202, 0.0489], ["Ge", 0.3794, 0.6388, 0.04], ["Ge", 0.8776, 0.1289, 0.0367], ["Ge", 0.8709, 0.6239, 0.0436], ["Si", 0.127, 0.3876, 0.045], ["Si", 0.1401, 0.8782, 0.0452], ["Si", 0.6221, 0.3833, 0.0389], ["Si", 0.6291, 0.8863, 0.0432], ["Si", 0.2812, 0.9826, 0.0027], ["Si", 0.228, 0.5304, 0.0037], ["Si", 0.7188, 0.0311, 0.9982], ["Si", 0.7647, 0.4907, 0.997], ["Ge", 0.9859, 0.2945, 0.9954], ["Ge", 0.026, 0.7358, 0.0062], ["Ge", 0.5005, 0.2309, 0.0008], ["Ge", 0.499, 0.786, 0.9926], ["O", 0.5749, 0.1278, 0.8173], ["O", 0.287, 0.53, 0.6654], ["O", 0.8618, 0.3905, 0.9841], ["O", 0.5794, 0.765, 0.9452], ["Ta", 0.0056, 0.7749, 0.6042], ["Al", 0.6811, 0.2338, 0.8376], ["Ta", 0.4965, 0.9613, 0.8413], ["Ta", 0.8982, 0.2419, 0.5239], ["O", 0.2145, 0.4788, 0.7995], ["O", 0.3596, 0.8191, 0.7136], ["O", 0.5055, 0.8822, 0.7698], ["Ta", 0.8461, 0.643, 0.8429], ["O", 0.1136, 0.0822, 0.5781], ["O", 0.9689, 0.933, 0.6098], ["O", 0.7855, 0.5219, 0.806], ["O", 0.9857, 0.5486, 0.4953], ["Ta", 0.2699, 0.7975, 0.5316], ["Ta", 0.7701, 0.002, 0.8923], ["O", 0.1732, 0.3096, 0.7133], ["O", 0.4279, 0.8245, 0.8603], ["O", 0.2306, 0.0729, 0.9666], ["O", 0.6831, 0.4264, 0.7218], ["O", 0.1854, 0.6589, 0.7332], ["O", 0.984, 0.3942, 0.7741], ["O", 0.9774, 0.8225, 0.9643], ["Ta", 0.1549, 0.6288, 0.7901], ["O", 0.3009, 0.4707, 0.9655], ["O", 0.7373, 0.5847, 0.5458], ["O", 0.6437, 0.3636, 0.8621], ["O", 0.6641, 0.9248, 0.8559], ["Al", 0.9645, 0.819, 0.9108], ["O", 0.162, 0.7594, 0.5724], ["O", 0.5915, 0.7553, 0.5806], ["O", 0.0872, 0.7763, 0.882], ["O", 0.128, 0.7365, 0.6524], ["O", 0.3552, 0.0083, 0.8097], ["O", 0.8611, 0.8668, 0.4632], ["O", 0.2108, 0.1548, 0.4653], ["O", 0.2068, 0.478, 0.8867], ["O", 0.378, 0.8625, 0.4593], ["O", 0.7687, 0.1564, 0.8743], ["O", 0.8189, 0.7782, 0.8111], ["Al", 0.688, 0.6749, 0.9215], ["O", 0.8894, 0.1399, 0.5685], ["O", 0.9436, 0.9021, 0.7415], ["O", 0.3416, 0.2647, 0.6683], ["O", 0.4459, 0.3611, 0.7374], ["Ta", 0.5495, 0.7803, 0.7212], ["O", 0.73, 0.261, 0.7841], ["O", 0.4121, 0.6943, 0.5309], ["O", 0.0744, 0.3187, 0.8483], ["O", 0.3877, 0.9097, 0.5612], ["Ta", 0.5517, 0.4943, 0.8496], ["O", 0.1805, 0.9032, 0.7623], ["O", 0.988, 0.5621, 0.5985], ["O", 0.674, 0.6149, 0.8686], ["Ta", 0.9273, 0.5542, 0.6612], ["O", 0.4592, 0.5454, 0.8951], ["O", 0.8905, 0.3524, 0.4575], ["O", 0.0014, 0.6364, 0.8113], ["O", 0.0286, 0.1441, 0.7576], ["O", 0.2652, 0.2199, 0.8805], ["Ta", 0.2528, 0.8032, 0.8794], ["O", 0.8051, 0.455, 0.6445], ["O", 0.896, 0.7159, 0.6467], ["O", 0.6496, 0.7384, 0.4892], ["Ta", 0.2664, 0.6892, 0.6776], ["Ta", 0.2043, 0.3664, 0.652], ["Al", 0.5427, 0.4846, 0.7398], ["O", 0.3115, 0.3791, 0.602], ["Al", 0.8074, 0.8598, 0.7635], ["O", 0.0422, 0.0491, 0.6745], ["O", 0.368, 0.7597, 0.6328], ["O", 0.412, 0.3823, 0.8389], ["Ta", 0.3409, 0.2367, 0.7275], ["O", 0.2554, 0.9636, 0.8952], ["O", 0.8684, 0.3882, 0.5484], ["Ta", 0.0686, 0.0056, 0.731], ["O", 0.0926, 0.2567, 0.6301], ["O", 0.9253, 0.7368, 0.5535], ["O", 0.8452, 0.1958, 0.6411], ["O", 0.1203, 0.6158, 0.9855], ["O", 0.5197, 0.0357, 0.4943], ["O", 0.3861, 0.9004, 0.9808], ["O", 0.7292, 0.9992, 0.7627], ["O", 0.5423, 0.5355, 0.7924], ["Ta", 0.463, 0.0745, 0.5488], ["Ta", 0.9943, 0.1108, 0.6191], ["O", 0.5455, 0.5204, 0.4875], ["O", 0.7554, 0.1994, 0.4903], ["Ta", 0.5726, 0.6358, 0.5312], ["Al", 0.0296, 0.2896, 0.7369], ["Ta", 0.4965, 0.852, 0.6116], ["O", 0.5648, 0.8556, 0.6681], ["O", 0.4631, 0.1076, 0.7396], ["Ta", 0.1498, 0.1018, 0.5194], ["O", 0.0416, 0.3103, 0.9418], ["Ta", 0.3394, 0.9559, 0.7532], ["Ta", 0.4797, 0.3635, 0.5977], ["O", 0.0684, 0.4692, 0.6678], ["O", 0.7489, 0.9791, 0.951], ["O", 0.2495, 0.7271, 0.8227], ["O", 0.7082, 0.771, 0.7341], ["O", 0.3726, 0.3598, 0.461], ["O", 0.8856, 0.5637, 0.7207], ["O", 0.5141, 0.2371, 0.5609], ["Ta", 0.3296, 0.1125, 0.9173], ["O", 0.8298, 0.737, 0.8994], ["O", 0.934, 0.52, 0.882], ["O", 0.9236, 0.9558, 0.8862], ["Ta", 0.2573, 0.3364, 0.8323], ["Ta", 0.7493, 0.3019, 0.6692], ["O", 0.21, 0.7083, 0.4837], ["O", 0.2681, 0.2418, 0.7849], ["Ta", 0.8313, 0.44, 0.7564], ["Ta", 0.0529, 0.4115, 0.8941], ["O", 0.4235, 0.2184, 0.9515], ["Ta", 0.6367, 0.1307, 0.7579], ["O", 0.7154, 0.5608, 0.9572], ["O", 0.595, 0.3358, 0.6396], ["O", 0.0644, 0.2578, 0.5202], ["O", 0.9907, 0.0615, 0.4913], ["O", 0.8855, 0.3144, 0.7108], ["O", 0.5252, 0.5002, 0.572], ["O", 0.2919, 0.7, 0.9221], ["Al", 0.3214, 0.547, 0.9184], ["O", 0.1929, 0.9374, 0.5102], ["O", 0.253, 0.0713, 0.7192], ["O", 0.3131, 0.1325, 0.5412], ["O", 0.5064, 0.6211, 0.7135], ["O", 0.5402, 0.017, 0.5998], ["O", 0.6237, 0.1349, 0.9883], ["Ta", 0.8997, 0.5628, 0.5474], ["O", 0.6688, 0.1858, 0.7032], ["O", 0.4718, 0.0535, 0.8902]]}, "structure_after_r2scan": {"lattice_angstrom": [[11.229, 0.0, 0.0], [0.0, 11.229, 0.0], [0.0, 0.0, 31.593]], "sites_fractional": [["Ge", 0.966, 0.9789, 0.4459], ["Ge", 0.2748, 0.2696, 0.4351], ["Ge", 0.9759, 0.4794, 0.4434], ["Ge", 0.2642, 0.7662, 0.4362], ["Ge", 0.4748, 0.9783, 0.4443], ["Ge", 0.7687, 0.2577, 0.4391], ["Ge", 0.479, 0.4714, 0.4406], ["Ge", 0.7483, 0.775, 0.4474], ["Ge", 0.3769, 0.1206, 0.3957], ["Ge", 0.3743, 0.6189, 0.3975], ["Ge", 0.8714, 0.1155, 0.3959], ["Ge", 0.8589, 0.6237, 0.4033], ["Si", 0.1261, 0.383, 0.3998], ["Si", 0.1184, 0.8825, 0.401], ["Si", 0.6262, 0.3733, 0.3988], ["Si", 0.6234, 0.8817, 0.3999], ["Si", 0.2443, 0.998, 0.3552], ["Si", 0.247, 0.4996, 0.3544], ["Si", 0.7443, 0.9971, 0.3538], ["Si", 0.7463, 0.4991, 0.3557], ["Ge", 0.0031, 0.2509, 0.3561], ["Ge", 0.9969, 0.7485, 0.3581], ["Ge", 0.5056, 0.2482, 0.3543], ["Ge", 0.5031, 0.751, 0.3559], ["Ge", 0.1264, 0.1236, 0.311], ["Ge", 0.3736, 0.3764, 0.311], ["Ge", 0.1264, 0.6236, 0.311], ["Ge", 0.3736, 0.8764, 0.311], ["Ge", 0.6264, 0.1236, 0.311], ["Ge", 0.8736, 0.3764, 0.311], ["Ge", 0.6264, 0.6236, 0.311], ["Ge", 0.8736, 0.8764, 0.311], ["Ge", 0.0014, 0.9986, 0.2656], ["Ge", 0.2486, 0.2514, 0.2656], ["Ge", 0.0014, 0.4986, 0.2656], ["Ge", 0.2486, 0.7514, 0.2656], ["Ge", 0.5014, 0.9986, 0.2656], ["Ge", 0.7486, 0.2514, 0.2656], ["Ge", 0.5014, 0.4986, 0.2656], ["Ge", 0.7486, 0.7514, 0.2656], ["Ge", 0.3736, 0.1236, 0.2212], ["Ge", 0.3736, 0.6236, 0.2212], ["Ge", 0.8736, 0.1236, 0.2212], ["Ge", 0.8736, 0.6236, 0.2212], ["Si", 0.1264, 0.3764, 0.2211], ["Si", 0.1264, 0.8764, 0.2211], ["Si", 0.6264, 0.3764, 0.2211], ["Si", 0.6264, 0.8764, 0.2211], ["Si", 0.2486, 0.9986, 0.1777], ["Si", 0.2486, 0.4986, 0.1777], ["Si", 0.7486, 0.9986, 0.1777], ["Si", 0.7486, 0.4986, 0.1777], ["Ge", 0.0014, 0.2514, 0.1777], ["Ge", 0.0014, 0.7514, 0.1777], ["Ge", 0.5014, 0.2514, 0.1777], ["Ge", 0.5014, 0.7514, 0.1777], ["Ge", 0.1264, 0.1236, 0.1333], ["Ge", 0.3736, 0.3764, 0.1333], ["Ge", 0.1264, 0.6236, 0.1333], ["Ge", 0.3736, 0.8764, 0.1333], ["Ge", 0.6264, 0.1236, 0.1333], ["Ge", 0.8736, 0.3764, 0.1333], ["Ge", 0.6264, 0.6236, 0.1333], ["Ge", 0.8736, 0.8764, 0.1333], ["Ge", 0.0024, 0.0004, 0.0857], ["Ge", 0.2467, 0.2513, 0.0889], ["Ge", 0.9974, 0.5006, 0.0896], ["Ge", 0.2559, 0.7499, 0.0896], ["Ge", 0.5042, 0.9967, 0.0903], ["Ge", 0.7482, 0.2504, 0.0845], ["Ge", 0.4997, 0.501, 0.0859], ["Ge", 0.7489, 0.7519, 0.0877], ["Ge", 0.3708, 0.1166, 0.0491], ["Ge", 0.3784, 0.6333, 0.0409], ["Ge", 0.8781, 0.1228, 0.0368], ["Ge", 0.8688, 0.6204, 0.0444], ["Si", 0.1265, 0.3823, 0.0466], ["Si", 0.1368, 0.8732, 0.0462], ["Si", 0.6186, 0.3778, 0.0397], ["Si", 0.6285, 0.8807, 0.0442], ["Si", 0.2788, 0.975, 0.0047], ["Si", 0.2264, 0.5242, 0.0059], ["Si", 0.7186, 0.024, 0.9999], ["Si", 0.7621, 0.4844, 0.9998], ["Ge", 0.984, 0.2899, 0.9987], ["Ge", 0.0249, 0.7295, 0.0078], ["Ge", 0.4999, 0.2227, 0.0011], ["Ge", 0.4976, 0.7793, 0.995], ["O", 0.5621, 0.1034, 0.818], ["O", 0.284, 0.5159, 0.6664], ["O", 0.8606, 0.3849, 0.9878], ["O", 0.5745, 0.7516, 0.9472], ["Ta", 0.0041, 0.7681, 0.6032], ["Al", 0.6676, 0.2091, 0.8386], ["Ta", 0.4903, 0.9364, 0.841], ["Ta", 0.9007, 0.2348, 0.5237], ["O", 0.2095, 0.4644, 0.803], ["O", 0.3532, 0.8038, 0.7152], ["O", 0.4962, 0.8637, 0.7727], ["Ta", 0.842, 0.6295, 0.844], ["O", 0.1108, 0.0728, 0.5799], ["O", 0.965, 0.9251, 0.6106], ["O", 0.7805, 0.5116, 0.8058], ["O", 0.9894, 0.5429, 0.4947], ["Ta", 0.2701, 0.7944, 0.5317], ["Ta", 0.763, 0.9809, 0.8935], ["O", 0.1679, 0.2975, 0.7149], ["O", 0.4219, 0.8011, 0.8616], ["O", 0.2279, 0.062, 0.9677], ["O", 0.6811, 0.4184, 0.7244], ["O", 0.1848, 0.641, 0.7334], ["O", 0.9847, 0.3928, 0.773], ["O", 0.9735, 0.8118, 0.9652], ["Ta", 0.1488, 0.612, 0.79], ["O", 0.2989, 0.4602, 0.9684], ["O", 0.7399, 0.5794, 0.5437], ["O", 0.6368, 0.3417, 0.8631], ["O", 0.6558, 0.9011, 0.8579], ["Al", 0.9592, 0.8055, 0.9117], ["O", 0.1633, 0.755, 0.5731], ["O", 0.5917, 0.7451, 0.5828], ["O", 0.0803, 0.7568, 0.8835], ["O", 0.1227, 0.7204, 0.653], ["O", 0.3419, 0.984, 0.8121], ["O", 0.8658, 0.8688, 0.4652], ["O", 0.2291, 0.1643, 0.4722], ["O", 0.2032, 0.4588, 0.8898], ["O", 0.3776, 0.86, 0.4603], ["O", 0.7578, 0.134, 0.8749], ["O", 0.8154, 0.7662, 0.8129], ["Al", 0.6821, 0.6614, 0.9226], ["O", 0.8864, 0.1355, 0.5693], ["O", 0.9333, 0.8908, 0.742], ["O", 0.334, 0.2455, 0.6705], ["O", 0.4428, 0.3431, 0.7398], ["Ta", 0.5414, 0.7633, 0.7233], ["O", 0.7165, 0.235, 0.7859], ["O", 0.4143, 0.6929, 0.53], ["O", 0.0689, 0.3021, 0.8506], ["O", 0.3879, 0.9014, 0.5638], ["Ta", 0.548, 0.4749, 0.8518], ["O", 0.1681, 0.8869, 0.7622], ["O", 0.9898, 0.5514, 0.5974], ["O", 0.6713, 0.5961, 0.8704], ["Ta", 0.9289, 0.5452, 0.6582], ["O", 0.4586, 0.5253, 0.8983], ["O", 0.8962, 0.3453, 0.4584], ["O", 0.9954, 0.6233, 0.8114], ["O", 0.0178, 0.1333, 0.7593], ["O", 0.2616, 0.2007, 0.8816], ["Ta", 0.2463, 0.785, 0.8804], ["O", 0.8045, 0.4447, 0.6464], ["O", 0.8922, 0.707, 0.6442], ["O", 0.6531, 0.7442, 0.491], ["Ta", 0.2627, 0.6756, 0.6777], ["Ta", 0.2034, 0.3526, 0.6531], ["Al", 0.5376, 0.4683, 0.7423], ["O", 0.3163, 0.3663, 0.6045], ["Al", 0.7999, 0.8437, 0.7645], ["O", 0.0349, 0.0406, 0.6756], ["O", 0.366, 0.7479, 0.6343], ["O", 0.4058, 0.3661, 0.8414], ["Ta", 0.3336, 0.2212, 0.7295], ["O", 0.2508, 0.9424, 0.8985], ["O", 0.8688, 0.3813, 0.5484], ["Ta", 0.058, 0.9953, 0.732], ["O", 0.0889, 0.246, 0.6312], ["O", 0.9257, 0.7291, 0.553], ["O", 0.8391, 0.1868, 0.6431], ["O", 0.1187, 0.609, 0.9878], ["O", 0.5156, 0.0308, 0.4963], ["O", 0.3841, 0.8929, 0.9832], ["O", 0.719, 0.9803, 0.763], ["O", 0.5355, 0.5183, 0.7951], ["Ta", 0.4653, 0.0666, 0.5517], ["Ta", 0.9902, 0.1019, 0.6193], ["O", 0.5515, 0.5238, 0.4856], ["O", 0.7571, 0.1951, 0.4902], ["Ta", 0.5748, 0.635, 0.5301], ["Al", 0.0233, 0.2784, 0.7382], ["Ta", 0.4958, 0.8418, 0.6133], ["O", 0.5609, 0.841, 0.6708], ["O", 0.4513, 0.0886, 0.7411], ["Ta", 0.1568, 0.1026, 0.5219], ["O", 0.0362, 0.3003, 0.9445], ["Ta", 0.3276, 0.9391, 0.755], ["Ta", 0.4835, 0.3592, 0.5966], ["O", 0.0653, 0.4554, 0.6685], ["O", 0.7453, 0.9685, 0.9529], ["O", 0.2404, 0.7116, 0.8229], ["O", 0.6989, 0.7506, 0.7378], ["O", 0.3771, 0.3655, 0.4615], ["O", 0.8886, 0.5672, 0.719], ["O", 0.5205, 0.2293, 0.5618], ["Ta", 0.3282, 0.0941, 0.9183], ["O", 0.8232, 0.7245, 0.9007], ["O", 0.9312, 0.5092, 0.8828], ["O", 0.9184, 0.9414, 0.8871], ["Ta", 0.2509, 0.3199, 0.8348], ["Ta", 0.7428, 0.2915, 0.6712], ["O", 0.2081, 0.7077, 0.4841], ["O", 0.261, 0.2269, 0.7871], ["Ta", 0.8353, 0.4463, 0.754], ["Ta", 0.0471, 0.3974, 0.8959], ["O", 0.4259, 0.2003, 0.9512], ["Ta", 0.6273, 0.1127, 0.7582], ["O", 0.7143, 0.5511, 0.9589], ["O", 0.5916, 0.3325, 0.6408], ["O", 0.0676, 0.2549, 0.5248], ["O", 0.9968, 0.0668, 0.4914], ["O", 0.8776, 0.3061, 0.7137], ["O", 0.5267, 0.4964, 0.5703], ["O", 0.2875, 0.6823, 0.9228], ["Al", 0.3188, 0.5295, 0.9201], ["O", 0.196, 0.9372, 0.5118], ["O", 0.2412, 0.0587, 0.7227], ["O", 0.3145, 0.1259, 0.5491], ["O", 0.4976, 0.6042, 0.716], ["O", 0.5417, 0.0066, 0.6025], ["O", 0.6261, 0.1299, 0.9909], ["Ta", 0.9012, 0.5542, 0.5456], ["O", 0.6592, 0.1748, 0.7039], ["O", 0.4659, 0.0291, 0.8905]]}, "definitions": "The barrier for holes is the channel's valence edge less the insulator's, and that for electrons is the insulator's conduction edge less the channel's. By our own rule, the glass's valence edge passes over one filled level for every 20 anions, which in oxides usually puts it 0.2 to 0.7 eV under the highest, and with nitrogen can put it further. Its conduction edge passes over up to as many empty levels that are spread over fewer than ten atoms.", "run_times": ["r²SCAN and HSE06 on the channel's crystal in our DFT code (8 atoms): 227 s on 16 vCPUs (AMD EPYC).", "melt, quench and vibrations of the glass with PET-MAD, 6 runs (99 atoms): 953 to 1,958 s each on 4 vCPUs (AMD EPYC, Intel Xeon).", "r²SCAN relaxation of the glass in our DFT code, 6 runs (99 atoms): 158 to 726 s each on 16 vCPUs (AMD EPYC, Intel Xeon).", "levels of the glass in our DFT code, once with HSE06 and twice with dielectric-dependent PBE0, 6 runs (99 atoms): 234 to 569 s each on 16 vCPUs (AMD EPYC, Intel Xeon).", "melt and quench of the insulator on the channel with PET-MAD, 10 runs (223 atoms): 582 to 955 s each on 16 vCPUs (Intel Xeon).", "r²SCAN relaxation of the stack in our DFT code, 10 runs (223 atoms): 179 to 916 s each on 16 vCPUs (AMD EPYC, Intel Xeon)."]}